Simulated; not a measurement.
{"formula": "Sr3SbAs2", "space_group": "P-62m", "property": "relaxed structure and formation energy", "method": {"name": "r²SCAN+rVV10", "program": "dft"}, "notes": ["A learned potential took the relaxation's first steps, and DFT finished it. No distortion of lower symmetry was looked for, except any that an order of spins or orbitals brings, so the crystal may be unstable against one.", "The hull is built from a list of measured and predicted phases of these elements, in the same method. Most of those were relaxed by a learned potential and then loosely by DFT, which in a few left the potential's cell as it was.", "A label such as Sr1 counts that element's sites, in the structure's order.", "The formation energy is relative to fcc Sr (ferromagnetic in r²SCAN+rVV10, unlike the real metal; the moments lower that metal by about 8 meV per Sr atom), rhombohedral Sb and grey As.", "Our list of phases has no other structure of this formula, so none was compared."], "caution": "Some of these results are doubtful; see the notes after them.", "values": {"formation_energy_eV_per_atom": -1.231, "energy_above_hull_meV_per_atom": 21, "cohesive_energy_eV_per_atom": 3.69, "band_gap_eV": 0.07, "gap_is_direct": false, "least_direct_gap_eV": 0.93, "density_g_per_cm3": 4.51, "volume_Å3_per_atom": 32.77, "magnetic_order": "none", "formation_energy_with_spin_orbit_eV_per_atom": -1.231, "band_gap_with_spin_orbit_eV": 0.0, "states_at_fermi_level_with_spin_orbit_per_eV_per_atom": 0.019, "dimensions_of_bonding": 3, "is_polar": false, "nearest_neighbours_Å": {"As–As": 2.61, "Sb–Sb": 2.84, "Sr–As": 3.12}, "neighbours": {"Sr1": "4 As at 3.12 Å and 2 Sb at 3.30 Å [SrAs₄, all to one side, with angles of 49, 103 and 125°]", "Sr2": "4 As at 3.28 Å and 2 Sb at 3.39 Å [SrAs₄, all to one side, with angles of 69, 96 and 139°]", "Sb": "1 Sb at 2.84 Å and 6 Sr (3 at 3.30 and 3 at 3.39 Å)", "As": "1 As at 2.61 Å and 6 Sr (3 at 3.12 and 3 at 3.28 Å)"}, "lowest_mixture_of_other_formulas": [{"formula": "SrAs", "space_group": "P-62m", "share_of_atoms": 0.667, "formation_energy_eV_per_atom": -1.297, "structure_is_from": "the Materials Project"}, {"formula": "SrSb", "space_group": "P-62m", "share_of_atoms": 0.333, "formation_energy_eV_per_atom": -1.161, "structure_is_by_analogy": true}], "energy_above_that_mixture_meV_per_atom": 21}, "structure": {"cell": {"a": 8.464, "c": 6.338}, "sites": [["Sr", "3f", 0.33, 0, 0], ["Sr", "3g", 0.6367, 0, 0.5], ["Sb", "2e", 0, 0, 0.2763], ["As", "4h", "1/3", "2/3", 0.2057]], "relaxed_in": "r²SCAN+rVV10", "before_relaxation": {"source": "a calculated one from the Open Quantum Materials Database", "space_group": "P-62m", "cell": {"a": 8.541, "c": 6.346}, "sites": [["Sr", "3f", 0.3321, 0, 0], ["Sr", "3g", 0.6391, 0, 0.5], ["Sb", "2e", 0, 0, 0.2717], ["As", "4h", "1/3", "2/3", 0.2083]]}}, "notes_on_the_results": {"notes": ["The values with spin–orbit coupling rest on a further run, with no atom moved. All the others leave it out. The states at the Fermi level that it has with the coupling are averaged over about 0.1 eV, and the mesh of k-points doesn't resolve so few.", "With a gap as narrow as this crystal's, r²SCAN+rVV10 can put the wrong valley lowest, as it does in Ge.", "Through its 4 As, each Sr shares edges with 6 Sr, and corners with 8 Sr (Sr–As–Sr 85 to 169°). That count leaves out Sb.", "The relaxed crystal is itself among the listed phases, one from OQMD.", "No moments survive from a start with parallel spins.", "The band gap is indirect, from Γ to A. The least direct gap lies at A.", "With spin–orbit coupling it has no gap, as the valence and conduction bands overlap by at least 0.06 eV.", "In r²SCAN+rVV10, a gap as narrow as this crystal's is often half the real one, or less."], "on_the_method": {"known_error": "On compounds with a large volume per atom in our tests, it missed measured formation enthalpies by 0.06 eV per atom and volumes by 1.7% on average. Its competing phases and elements may have used any of our builds. Put on one zero, their energies agreed within 0.13 meV per atom in nine of ten, but about one magnetic run in fifty ended in another state."}}, "run_times": {"relaxation_and_ground_state": ["The learned potential PET-MAD, first guess at the structure, which DFT may not use (12 atoms): 14 s on 4 vCPUs (Intel Xeon).", "r²SCAN+rVV10 single point, 3 runs (12 atoms): from 10 s (150 k-points, light settings) to 24 s (36 k-points, spin-polarised) on 4 vCPUs (AMD EPYC), summing to 54 s.", "r²SCAN+rVV10 single point, 2 runs (12 atoms): 10 s (150 k-points, spin-polarised, light settings) and 15 s (288 k-points) on 16 vCPUs (AMD EPYC).", "r²SCAN+rVV10 relaxation (12 atoms, 150 k-points, 5 steps): 16 s on 16 vCPUs (AMD EPYC).", "r²SCAN+rVV10 single point with band energies (12 atoms, 150 k-points, bands at 78 k-points): 19 s on 16 vCPUs (AMD EPYC).", "r²SCAN+rVV10 single point with band energies (12 atoms, 150 k-points, bands at 12 k-points): 29 s on 4 vCPUs (AMD EPYC).", "r²SCAN+rVV10+SOC single point with band energies (12 atoms, 96 k-points, bands at 9 k-points): 24 s on 16 vCPUs (AMD EPYC).", "r²SCAN+rVV10+SOC single point with density of states (12 atoms, 80 k-points, 640-point k-mesh for the density of states): 2.2 min on 16 vCPUs (AMD EPYC).", "Together these used 64 vCPU-minutes."]}}